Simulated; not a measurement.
{"formula": "Na2Ga2GeO6", "space_group": "C2/m", "property": "point defect", "of": {"defect": "Na vacancy"}, "method": {"name": "DD-RSH-CAM supercell at one k-point, with the atoms held where r²SCAN left them after a search in PBEsol (or, for a state with two separate holes, where PBEsol+U then moved them), and corrected for its size", "program": "VASP 6.6.1, with our DFT code for the band gap and the permittivities, and pydefect 0.10.1 for the correction", "known_error": "This sort of defect wasn't checked systematically, but donors' levels deeper than 0.1 eV were 0.4 eV from measured ones on average, and anion vacancies' 0.2 eV. No level for a second hole on a separate O was checked against measurement."}, "notes": ["Charges from +3 to −1 were calculated, in a supercell of 88 atoms whose images lie 10.1 Å apart. There, at one mean-value k-point, away from Γ, VASP relaxed twelve defect structures with PBEsol, and then, with r²SCAN, the best at each charge that the defect held. A relaxation stops, often at its first step in the second functional, once it is predicted to gain under 4 meV more in the first or 8 meV in the second, and that gain is counted. One that runs out of steps may have up to 50 meV left. The size correction (after Kumagai and Oba) uses a static permittivity of 5.2 to 11.1 by axis.", "The remaining notes are on the crystal's structure and ground state.", "The gap in r²SCAN is typically 20 to 30% too narrow, by our tests."], "caution": "Some of these results are doubtful; see the notes after them.", "values": {"host_band_gap_eV": 7.18, "stable_charges": [1, 0, -1], "further_charges_may_be_stable": true, "transition_levels": [{"charges": "+1/0", "above_valence_band_eV": 1.87, "below_conduction_band_eV": 5.3}, {"charges": "0/-1", "above_valence_band_eV": 2.14, "below_conduction_band_eV": 5.04}]}, "structure": {"cell": {"a": 5.074, "b": 8.725, "c": 5.719, "beta": 107.57}, "sites": [["Na", "4g", 0, 0.1696, 0], ["Ga", "4h", 0, 0.3344, 0.5], ["Ge", "2c", 0, 0, 0.5], ["O", "4i", 0.254, 0, 0.3145], ["O", "8j", 0.222, 0.1626, 0.6887]], "relaxed_in": "r²SCAN", "starting_structure": "a calculated one from the Alexandria database"}, "ground_state": {"method": "r²SCAN", "program": "our DFT code", "energy_above_hull_meV_per_atom": 12, "magnetic_order": "none"}, "notes_on_the_results": {"notes": ["VASP then ran DD-RSH-CAM on three of the defect's structures and on the perfect cell, with the atoms held. Those are the states that were stable in r²SCAN or might become so, and the hybrid hasn't tested any other charge. The valence-band top is the perfect cell's highest level, moved by r²SCAN's step from its k-point to the true top, and the gap of 7.2 eV is DD-RSH-CAM's by our DFT code. DD-RSH-CAM's share of exact exchange falls from 100% at short range to 32% at long range, which is the inverse of the crystal's electronic permittivity, and is half way between at 0.3 Å.", "At a charge of +1, DD-RSH-CAM was also run on a state with two holes on separate O atoms and parallel spins, which PBEsol and r²SCAN seldom keep. For its structure, VASP relaxed the state at a charge of 0 in PBEsol with a Hubbard U of 7 eV on O's 2p shell. It then started a second hole on each of two likely O atoms nearby, in turn, and kept the lowest result. The atoms' moves as that hole settled were added to the structure that the hybrid has at 0, and the atoms were held there. No energy here includes the U. With its holes 3.9 Å apart, and 2.4 and 2.5 Å from the defect, it lies 0.33 eV below the search's own state at a charge of +1, and so is the one that counts. The search's state has no spin, and holds both holes in an O–O bond of 1.56 Å, a peroxide. The search may have missed a peroxide on another pair of O atoms that is lower than either state. That would put the second hole's level further above the valence-band top, and could leave the charge between the two levels unstable. The separate holes were calculated on no other pair of O atoms, nor with opposed spins, so a state with two holes may lie lower than any here. Nor was a third hole started on a further O, which might add a level.", "As the Fermi level rises through the gap, the defect's charge goes from +1 to 0, then −1. (+1/0) lies 1.87 eV above the valence-band top and 5.30 eV below the conduction-band bottom. (0/−1) lies 2.14 eV above the valence-band top and 5.04 eV below the conduction-band bottom.", "Counting from the valence-band top, the study from r²SCAN's energies, in HSE06's gap of 5.2 eV, has (0/−1) at 1.27 eV. That puts (0/−1) 3.88 eV below HSE06's conduction-band bottom. That study's energy at a charge of 0 isn't plain r²SCAN's, whose self-interaction tends to spread a carrier. The trapped hole's energy is taken from its orbital, as calculated in the same structure without that carrier.", "At a charge of −1, its 6 nearest O (at first 2.38 to 2.41 Å away) move about 0.05 Å outwards, and its 2 nearest Na (at first 2.90 Å away) move about 0.4 Å inwards. At a charge of 0, with one unpaired electron and 88% of the atoms' spin on two O, its 6 nearest O (at first 2.38 to 2.41 Å away) move about 0.1 Å outwards, and its 2 nearest Na (at first 2.90 Å away) move about 0.3 Å inwards. At a charge of +1, with two unpaired electrons and 84% of the atoms' spin on three O, its 6 nearest O (at first 2.38 to 2.41 Å away) move about 0.05 Å outwards, and its 2 nearest Na (at first 2.90 Å away) move by up to 0.4 Å inwards.", "At a charge of +1, DD-RSH-CAM leaves a force of 0.9 eV/Å, net of any in the perfect cell, on an atom, so that state might gain up to some tenths of an eV by relaxing. With self-interaction taken out, the study in r²SCAN traps a hole 1.27 eV from the valence-band top, at a charge of 0. Methods can differ by half an eV or more on such a carrier, even on one structure.", "Except in the state with two separate holes, each charge's spin was chosen at a k-point that splits degenerate levels, and in PBEsol unless another came close there, so a higher one may be the true one.", "No opposite charge draws the last hole at a charge of +1, and the hybrid wasn't run on a hole that traps itself in the perfect crystal. So it may belong or pass to the host, and that charge may not be stable. In our tests on nine oxides of Zn, Cd or main-group metals, DD-RSH-CAM's gap was always wider than the measured one, by 0.7 eV on average. So this gap may be too wide, and levels may lie nearer one edge or both than is given."]}, "run_times": {"this_property": ["Our DFT code, r²SCAN DFPT permittivity and Born charges with their ground state (11 atoms, 84 k-points, further k-points of its own for the field's response): 13 s on 16 vCPUs (AMD EPYC).", "Our DFT code, RPA@r²SCAN dielectric matrix at one q-point with its ground state (11 atoms, 5 k-points, 1,083 empty bands, 150 eV screening cutoff): 15 s on 16 vCPUs (AMD EPYC).", "Our DFT code, DD-RSH-CAM single point (11 atoms, 45 k-points): 24 s on 16 vCPUs (AMD EPYC).", "Our DFT code, DD-RSH-CAM's screened stand-in single point with band energies (11 atoms, 45 k-points, bands at 3 k-points): 40 s on 16 vCPUs (AMD EPYC).", "Our DFT code, r²SCAN single point (11 atoms, 84 k-points): 10 s on 4 vCPUs (Intel Xeon).", "Our DFT code, HSE06 single point with band energies (11 atoms, 45 k-points, bands at 3 k-points): 18 s on 16 vCPUs (AMD EPYC).", "Our DFT code, r²SCAN single point with band energies (11 atoms, 180 k-points, bands at 4 k-points): 20 s on 4 vCPUs (Intel Xeon).", "Our DFT code, r²SCAN DFPT Γ-point phonons, permittivity and Born charges with their ground state (11 atoms, 84 k-points, further k-points of its own for the field's response): 32 s on 16 vCPUs (Intel Xeon).", "pydefect, finite-size charge corrections, 22 runs: 2 to 4 s each on 4 vCPUs, summing to 62 s.", "Its runs, timed or not, include those on the perfect crystal, and the semilocal search for the defect's structures."]}}